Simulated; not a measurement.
{"formula": "DyCrO4", "space_group": "I4_122", "property": "magnetic ground state among collinear orders", "method": {"name": "r²SCAN+U (U = 1 eV on Cr)", "program": "our DFT code", "known_error": "On oxides and halides with a U in our tests, it told rightly whether a magnet has a net moment or is an antiferromagnet in 158 of 184, missed measured ordered moments by 0.3 μB on average, and gave an order to 10 of 11 that really have none. Its competing phases and elements may have used one too. Put on one zero, their energies agreed within 0.13 meV per atom in nine of ten, but about one magnetic run in fifty ended in another state."}, "notes": ["The moments are spins alone, and a site's is that within a sphere whose radius is about 0.4 of its atom's shortest bond.", "Dy is calculated as trivalent, with its 4f electrons held in the core, so their moment and levels are left out. Its PAW file is pslibrary's, regenerated with an added f projector that was set by agreement with VASP.", "With a U, an order of the d orbitals can distort a crystal far more than it really does."], "caution": "Some of these results are doubtful; see the notes after them.", "structure": {"cell": {"a": 7.106, "c": 6.232}, "sites": [["Dy", "4a", 0, 0, 0], ["Cr", "4b", 0, 0, 0.5], ["O", "16g", 0.005, 0.6829, 0.9243]], "relaxed_in": "r²SCAN+U (U = 1 eV on Cr)", "starting_structure": "a measured one from the Crystallography Open Database"}, "values": {"magnetic_order_without_4f_moments": "ferromagnetic", "kind_of_order_is_decided_in_this_method": true, "net_moment_without_4f_moments_μB_per_formula_unit": 1.0, "magnetisation_without_4f_moments_T": 0.15, "site_moments_without_4f_moments_μB": {"Cr": 0.8}, "list_of_orders": [{"order": "parallel spins", "energy_meV_per_magnetic_atom": 0}, {"order": "spins opposed in 1/4 of the Cr–Cr pairs at 3.88 Å, 1/4 at 5.87 Å and half at 5.91 Å", "energy_meV_per_magnetic_atom": 4.3}, {"order": "spins opposed in 1/4 of the Cr–Cr pairs at 3.88 Å, 3/4 at 5.87 Å and half at 5.91 Å", "energy_meV_per_magnetic_atom": 4.9}, {"order": "spins opposed in half of the Cr–Cr pairs at 3.88 Å, half at 5.87 Å and half at 5.91 Å", "energy_meV_per_magnetic_atom": 8.3}, {"order": "spins opposed in all of the Cr–Cr pairs at 3.88 Å, all at 5.87 Å and none at 5.91 Å", "energy_meV_per_magnetic_atom": 15.1}]}, "ground_state": {"method": "r²SCAN+U", "program": "our DFT code", "energy_above_hull_meV_per_atom": 0}, "notes_on_the_results": {"notes": ["By their coarse meshes of k-points, the list's energies can be several meV off.", "The crystal's structure is within 0.1 Å of space group I4_1/amd.", "The crystal's relaxation began in space group Imma with 12 atoms in the primitive cell, and didn't keep that symmetry.", "This is the lowest state found from 13 collinear starts. The list's distances and energies, per Cr, are from rougher runs with fewer k-points, on the structure relaxed from parallel spins. With the two compared states relaxed and with the full k-points, the best other state of short period lies 4.8 meV per Cr higher. An order that turns over less often, as with two layers up and two down, lies closer to parallel spins, at +4.2 meV per Cr with the full k-points, but isn't counted as the best other state. The list leaves out further states, from +8.6 up.", "The electrons with a U may settle in several states, and this is the lowest that a search found in this cell. The orbitals with a U have less symmetry than the starting structure, and the atoms were free to follow.", "In our tests on oxides of tetravalent or pentavalent Cr, so narrow a gap in r²SCAN with a U was typically a quarter of HSE06's. So it may be several times too narrow, though the only one that we could set against measurement was too wide."]}}